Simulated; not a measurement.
{"formula": "Co2GeP", "space_group": "P2_1/c", "property": "orbital make-up of the electronic states", "method": {"name": "r²SCAN, with Löwdin's projections of the states", "program": "our DFT code", "known_error": "In our tests on 61 crystals, our DFT code and VASP agreed within 0.05 eV on a centre and 1 point on a share nine times in ten, but another choice of orbitals often changes a share by 10 to 60% of itself, and typically moves a centre by 0.1 eV, or by 0.3 for an early metal's d and 0.7 for a metal's p."}, "notes": ["Our DFT code projects the states on free atoms' orbitals, made orthogonal by Löwdin's method, and our own script averages over energy, so counts and shares are approximate.", "A shell's centre is the mean energy of the middle 80% of its filled states, over all its element's atoms, and its marks are the means around their 10% and 90% points. Its count includes its share of the bonds, so a formally empty shell has one too.", "Energies are from the Fermi level, and states are counted down to −12 eV, or −17 for Ge 4s, Ge 4p and P 3p. A shell may have gaps between its marks, so its centre is a mean and needn't be a level. Weight in a distant band can pull a mark far out, and the centre too.", "Densities of states are of both spins, and are converged to about 5%, except beside narrow peaks and in dips. Those at the Fermi level are averaged over about 0.1 eV, so beside a steep edge they take in its tail.", "The rest of the states lies in shells that aren't named, such as most elements' outer s, or in no orbital, as between the atoms. Most metals' empty p shells aren't projected on, so their neighbours' counts and shares take in part of that weight."], "values": {"filled_shells": {"Co 3d": {"electrons_per_atom": 8.0, "centre_eV": -2.29, "lower_mark_eV": -4.7, "upper_mark_eV": -0.9}, "Ge 4s": {"electrons_per_atom": 1.5, "centre_eV": -9.19, "lower_mark_eV": -11.9, "upper_mark_eV": -4.7}, "Ge 4p": {"electrons_per_atom": 2.8, "centre_eV": -4.26, "lower_mark_eV": -9.3, "upper_mark_eV": -1.7}, "P 3p": {"electrons_per_atom": 3.5, "centre_eV": -5.35, "lower_mark_eV": -8.5, "upper_mark_eV": -2.6}}, "states_at_the_fermi_level_per_eV_per_atom": 0.17, "mean_states_per_eV_per_atom_in_ranges_from_the_fermi_level": {"−1.5 to 0 eV": 0.97, "−0.3 to 0 eV": 0.21, "0 to 0.3 eV": 0.29, "0 to 1.5 eV": 0.44}, "shares_at_the_fermi_level_percent": {"Co 3d": 70, "P 3p": 13, "Ge 4p": 9, "Ge 4s": 2, "the rest": 6}, "states_at_the_fermi_level_per_eV_per_atom_of_its_element": {"Co 3d": 0.24, "Ge 4s": 0.016, "Ge 4p": 0.062, "P 3p": 0.087}}, "structure": {"cell": {"a": 6.582, "b": 5.726, "c": 5.067, "beta": 90.08}, "sites": [["Co", "4e", 0.0992, 0.2024, 0.497], ["Co", "4e", 0.3415, 0.7036, 0.0005], ["Ge", "4e", 0.3812, 0.0958, 0.1992], ["P", "4e", 0.1253, 0.5647, 0.3097]], "relaxed_in": "r²SCAN", "starting_structure": "a calculated one from the Alexandria database"}, "ground_state": {"method": "r²SCAN", "program": "our DFT code", "energy_above_hull_meV_per_atom": 0, "magnetic_order": "none"}, "notes_on_the_results": {"notes": ["Within 1.5 eV of the Fermi level the density of states, per eV and atom and averaged over about 0.1 eV, is highest (1.92) at −1.20 eV. It stays above half of that from −1.58 to −0.83 eV, which reaches beyond those 1.5 eV. Within 1.5 eV of the Fermi level it is lowest (0.17) at the Fermi level."]}, "run_times": {"this_property": ["Our DFT code, r²SCAN single point with density of states (16 atoms, 252 k-points, 1,560-point k-mesh for the density of states): 75 s on 16 vCPUs (AMD EPYC)."]}}